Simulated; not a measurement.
{"formula": "HfH2S", "space_group": "R3m", "property": "electric field gradients and quadrupole couplings", "method": {"name": "r²SCAN", "program": "dft", "known_error": "In our tests on 74 crystals, 83 quadrupole couplings of various elements lay typically 10% from the measured ones, and within 25% four times in five, though small ones can be far off."}, "notes": ["The gradients are for atoms at rest. Vzz is the tensor's principal value of largest size. A coupling is the size of eQVzz/h, for the isotope's tabulated quadrupole moment Q (Stone, IAEA, INDC(NDS)-0833, 2021). A site's number counts its element's sites in the structure's order.", "Spin–orbit coupling is left out, which can move the gradients at and beside Hf. In our tests it moved some heavy elements' by next to nothing, and Bi's in Bi₂Se₃ by over half.", "Our tests had no ²H."], "values": {"sites": {"Hf": {"Vzz_1e21_V_per_m2": 1.52, "asymmetry": 0.0, "isotope": "177Hf", "quadrupole_coupling_size_MHz": 124, "highest_NQR_line_MHz": 26.5}, "H1": {"Vzz_1e21_V_per_m2": -0.75, "asymmetry": 0.0, "isotope": "2H", "quadrupole_coupling_size_MHz": 0.052, "highest_NQR_line_MHz": 0.039}, "H2": {"Vzz_1e21_V_per_m2": -0.33, "asymmetry": 0.0, "isotope": "2H", "quadrupole_coupling_size_MHz": 0.023, "highest_NQR_line_MHz": 0.017}, "S": {"Vzz_1e21_V_per_m2": 3.02, "asymmetry": 0.0, "Vzz_axis": "along c (along its bonds to H and Hf)", "isotope": "33S", "quadrupole_coupling_size_MHz": 5.06, "highest_NQR_line_MHz": 2.53}}}, "structure": {"cell": {"a": 3.417, "c": 12.996}, "sites": [["Hf", "3a", 0, 0, 0], ["H", "3a", 0, 0, 0.3091], ["H", "3a", 0, 0, 0.6067], ["S", "3a", 0, 0, 0.7957]], "relaxed_in": "r²SCAN", "starting_structure": "a calculated one from the Open Quantum Materials Database"}, "ground_state": {"method": "r²SCAN", "program": "dft", "energy_above_hull_meV_per_atom": 0, "magnetic_order": "none"}, "notes_on_the_results": {"notes": ["By Löwdin's projections, S's p orbital along the axis of Vzz holds 1.49 electrons, and the two across it 1.55 each on average. These counts move charge from anions to cations, so they compare only between sites with like neighbours, and to about 0.03 electron. In our tests an imbalance of under 0.2 electron followed the gradient poorly.", "The remaining notes are on the crystal's structure and ground state.", "At its size, the gap in r²SCAN is typically 20 to 40% too narrow, by our tests, and can be under half the real one."]}, "run_times": {"this_property": ["r²SCAN single point with electric field gradients (4 atoms, 1,024 k-points): 10 s on 4 vCPUs (Intel Xeon).", "r²SCAN single point (4 atoms, 1,024 k-points): 5 s on 4 vCPUs (AMD EPYC).", "Together these used 60 vCPU-seconds."]}}